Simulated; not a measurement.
{"property": "XPS core-level shifts at a defect", "host": "orthorhombic Si₂N₂O", "formula": "Si2N2O", "space_group": "Cmc2_1", "defect": "C on a site of N next to C on a site of N", "symbol": "C_N–C_N(+2)", "charge": 2, "series": ["Core-level shifts of C in orthorhombic Si₂N₂O", "Core-level shifts of the host's atoms around a guest on a site of N next to C on a site of N in orthorhombic Si₂N₂O"], "method": "Every value is calculated by DFT, and not measured, in the plane-wave PAW program VASP 6.6.1. The cell has 160 sites, on a lattice from r²SCAN in our DFT code, with one mean-value k-point, a cutoff of 410 eV and the PAW files C, N, O and Si_GW. The start is the lowest state of this charge in an earlier search of many sites, shapes and spins, in r²SCAN and HSE06. Its relaxation is in the meta-GGA r²SCAN, as a closed shell. That state's bonds, charges and core levels are used to choose at most three atoms, within 5.5 Å of the defect. On that structure, r²SCAN, the screened hybrid HSE06 and the GGA PBEsol give each one's binding energy as the difference of two total energies (ΔSCF), without and with a whole core hole. Its electron leaves the cell, the valence electrons relax, and the atoms and the other core electrons are held. The hole has no spin, and there is no spin–orbit coupling. Such an energy holds a constant of the PAW file, so only its shift is given, from a reference in the same supercell. Our own code aligns each cell with the perfect one by its far atoms' core levels, and takes out the potential of a charged defect's images, as Kumagai and Oba's point charges (Phys. Rev. B 89, 195205) in the crystal's calculated static permittivity. Bader charges are from critic2, with the smooth valence density summed in the whole density's basins, so they can differ from all-electron ones. The warm-ups start from neutral atoms' density, which in a charged cell draws a harmless warning from VASP's mixer (BRMIX).", "definitions": "A positive shift is to a higher binding energy. It's that between two peaks of one sample, with one Fermi level, in the limit of few defects. A defect that moves the Fermi level also moves all the peaks together, which isn't counted. A charged defect's own potential is counted, with no screening by free carriers or by a nearby defect of the other sign. The initial-state part is from the Kohn–Sham core level in the ground state, and the screening part is the rest, which is negative where the electrons screen the hole better than at the reference. The final state is the one that an SCF with a closed shell reached, and there are no satellites, widths or intensities. Few atoms lie beside a dilute defect, so a shift doesn't show that its peak could be seen. A small v is a vacancy.", "lab_check": "This method missed its lab check, whose mark was a mean miss of 25%. On 36 shifts of a host's atom with one or two known bonds changed, r²SCAN's mean miss was 0.63 eV, or 56% of the measured shifts' mean size (59% in HSE06 and 52% in PBEsol). Of the 34 that were measured at 0.3 eV or more, it gave 33 the right sign and 1 almost no shift, but it gave the smaller shift of Si–H in silicon the wrong sign. All are lines of O, C, Si, Ge or As, so no metal's line was checked, and none was measured at a lone defect in a bulk crystal. They are of the same bond at a surface, at an interface or in a film, where its strain, screening and charge differ. Our shift was too large in 13 of the 14 where our defect was charged (mostly O–H), and too small in 15 of the 22 where it was neutral. On 6 shifts between two forms of a guest, mostly in heavily doped or implanted samples, r²SCAN's mean miss was 2.55 eV (89%), with every sign right. Most of that miss is from two shifts in SiO₂ between forms of opposite charge, which it made about 2.5 times too large.", "known_error": "In our tests in r²SCAN, a cell about twice as large moved 35 shifts at 16 charged defects by a mean 0.02 eV (1.5% of their mean size) and at most 0.08, and 12 shifts at 6 neutral ones by a mean 0.04 eV (6%) and at most 0.15, at a deep defect in silicon. A cutoff of 600 eV with harder PAW files for the light elements moved 20 shifts by a mean 0.01 eV (0.7%). Like atoms' core levels in the perfect cells differ by up to 0.04 eV, and mostly by under 0.01, so a shift of under 0.1 eV means little. Searching 61 defects again, with three times the random moves, found a lower state at 7 of their 183 stable charges (4%).", "notes": ["In our tests on a few gas molecules, the frozen core of this PAW file for Si made Si 2p shifts about 10% larger than all-electron ΔSCF's in PySCF with bonds to F or Cl, and about 20% with bonds to O."], "lines": [{"line": "C 1s", "atom": "C1", "which": "the defect's own C", "neighbours_in_r²SCAN": "1 C at 1.42 Å and 3 Si at 1.88 to 1.94 Å", "Bader_charge_in_r²SCAN_e": -1.6, "against": "the line of C_N(-1) in the same crystal", "note": "With the hole the lowest empty level lies only 0.07 eV in r²SCAN and 0.07 eV in PBEsol above the highest filled one, at this k-point, and the far atoms feel only part of the charge that they do of a hole in the perfect crystal (60% in PBEsol). So some charge may have fallen towards that hole, or another final state may lie close by, and this shift is less sure.", "shift_eV": {"r²SCAN": 5.35, "HSE06": 5.54, "PBEsol": 5.08}, "agreement_between_methods": "The three methods agree on the sign. They span 0.46 eV, or 9% of their mean size.", "parts_in_r²SCAN_eV": {"initial_state": 5.69, "screening": -0.34}, "alignment_and_images_included_in_r²SCAN_eV": 1.56, "reference_sites_in_r²SCAN": [{"neighbours": "3 Si at 1.73 to 1.74 Å", "Bader_charge_e": -2.76}]}, {"line": "C 1s", "atom": "C2", "which": "the defect's own C", "neighbours_in_r²SCAN": "1 C at 1.42 Å and 2 Si at 1.75 to 1.86 Å", "Bader_charge_in_r²SCAN_e": -1.25, "against": "the line of C_N(-1) in the same crystal", "note": "With the hole the lowest empty level lies only 0.03 eV in r²SCAN above the highest filled one, at this k-point, and the far atoms feel only part of the charge that they do of a hole in the perfect crystal (55% in r²SCAN). So some charge may have fallen towards that hole, or another final state may lie close by, and this shift is less sure.", "shift_eV": {"r²SCAN": 5.35, "HSE06": 5.8}, "no_value": {"PBEsol": "With the core hole, the far atoms feel about half of the usual charge or less, by a rough test of ours. So unless a filled defect level is only polarised, the valence band may have given the defect much of an electron, leaving a hole spread over the cell, whose energy this cell can't give."}, "agreement_between_methods": "The two methods agree on the sign. They span 0.45 eV, or 8% of their mean size.", "parts_in_r²SCAN_eV": {"initial_state": 6.1, "screening": -0.75}, "alignment_and_images_included_in_r²SCAN_eV": 1.56, "reference_sites_in_r²SCAN": [{"neighbours": "3 Si at 1.73 to 1.74 Å", "Bader_charge_e": -2.76}]}, {"line": "Si 2p", "atom": "Si3", "which": "the Si whose bonds the defect changes most, or one of several such, which is on or near a site of its own, 1.8 Å from the nearest part of the defect", "neighbours_in_r²SCAN": "1 O at 1.58 Å, 1 N at 1.65 Å and 2 C at 1.75 to 1.94 Å", "Bader_charge_in_r²SCAN_e": 2.96, "against": "the line of Si in the perfect crystal", "shift_eV": {"r²SCAN": 1.03, "HSE06": 1.18, "PBEsol": 1.02}, "agreement_between_methods": "The three methods agree on the sign. They span 0.16 eV, or 15% of their mean size.", "parts_in_r²SCAN_eV": {"initial_state": 1.41, "screening": -0.38}, "alignment_and_images_included_in_r²SCAN_eV": 1.01, "reference_sites_in_r²SCAN": [{"neighbours": "1 O at 1.63 Å and 3 N at 1.72 to 1.73 Å", "Bader_charge_e": 3.13}]}], "structure_in_r²SCAN": {"shape": "One C lies 0.50 Å from a 3-fold site of N, with 1 C at 1.42 Å and 3 Si at 1.88 to 1.94 Å. One C lies 0.99 Å from a 3-fold site of N, with 1 C at 1.42 Å and 2 Si at 1.75 to 1.86 Å. Those two atoms are 1.42 Å apart. Of the host's other atoms, these have drawn together: Si–N from 3.23 to 2.06 Å.", "largest_force_eV_per_Å": 0.03, "triplet_above_the_closed_shell_at_this_structure_and_k_point_eV": 1.44, "nearest_and_most_shifted_atoms": {"columns": "atom, x, y and z (Å from the defect's middle), Bader charge (e), and initial-state shift (eV; C 1s, N 1s, O 1s and Si 2p) from its own site in the perfect crystal, or for one of the defect's own atoms from its reference", "rows": ["C1 -0.155 -0.694 -0.029 -1.60 +5.69", "C2 0.155 0.694 0.029 -1.25 +6.10", "Si3 -1.030 0.528 -1.248 +2.96 +1.41", "Si4 0.496 1.396 1.716 +3.07 +0.96", "Si5 -0.765 -1.209 1.678 +3.07 +0.95", "Si6 0.497 -2.270 -0.950 +3.06 +1.50", "N7 -0.467 0.246 2.508 -2.30 +0.74", "O8 2.061 -1.992 -0.685 -1.62 +1.14", "O9 2.081 1.166 1.889 -1.63 +1.12", "O10 -2.495 0.891 -0.782 -1.62 +1.75", "O11 -2.345 -1.545 1.598 -1.62 +1.29", "N12 -0.544 0.301 -2.809 -2.31 +1.45", "N13 0.112 -2.480 2.370 -2.31 +0.91", "N14 0.021 -3.710 -0.126 -2.29 +1.24", "N15 0.086 -2.430 -2.604 -2.30 +1.18", "N16 0.099 2.972 2.278 -2.30 +1.21", "N17 0.070 2.998 -2.638 -2.30 +1.62", "Si18 0.612 3.977 -1.364 +3.07 +2.18", "O19 2.065 3.667 -0.806 -1.62 +1.82", "Si20 -0.893 4.207 -3.418 +3.11 +1.44", "N21 -0.193 5.553 -2.418 -2.31 +2.48"]}, "references": {"C_N(-1)": "One C lies on a 3-fold site of N, with 3 Si at 1.73 to 1.74 Å."}, "primitive_cell_Å": ["0.0000 0.0000 4.8559", "4.4423 2.7505 0.0000", "-4.4423 2.7505 0.0000"], "supercell_matrix": [[-2, 2, 1], [-2, -2, -1], [0, -2, 1]], "nearest_image_Å": 13.5}, "run_times": ["r²SCAN relaxation in VASP, with core levels and a triplet's single point, 2 runs (160 atoms): 808 to 2,647 s each on 16 vCPUs (AMD EPYC).", "r²SCAN relaxation of the perfect cell in VASP, with core levels (160 atoms): 292 s on 16 vCPUs (AMD EPYC).", "r²SCAN single point in VASP, and its Bader charges in critic2, 3 runs (160 atoms): 337 to 393 s each on 16 vCPUs (AMD EPYC).", "r²SCAN single points without a core hole and with each, in VASP, from a semilocal warm-up, 4 runs (160 atoms): 541 to 1,225 s each on 16 vCPUs (AMD EPYC, Intel Xeon).", "HSE06 single point without a core hole, in VASP, from a semilocal warm-up, 3 runs (160 atoms): 838 to 1,119 s each on 16 vCPUs (AMD EPYC).", "HSE06 single point with a core hole, in VASP, from a semilocal warm-up, 6 runs (160 atoms): 723 to 1,442 s each on 16 vCPUs (AMD EPYC).", "PBEsol single points without a core hole and with each, in VASP, from a semilocal warm-up, 4 runs (160 atoms): 149 to 488 s each on 16 vCPUs (AMD EPYC).", "PBEsol single point without a core hole, in VASP, from a semilocal warm-up (160 atoms): 70 s on 16 vCPUs (AMD EPYC)."]}